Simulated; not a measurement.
{"formula": "Pb2Cu3O2(NO3)2(SeO3)2", "space_group": "Cmc2_1", "property": "lattice thermal conductivity", "of": {"temperature_K": 600}, "method": {"name": "the phonons' Boltzmann equation with three-phonon, four-phonon and isotope scattering but none by spins, and wave-like tunnelling between branches, on forces from r²SCAN+rVV10", "program": "The DFT code, phono3py 4.13 and FourPhonon 1.3, with our own scripts for the force constants", "known_error": "In our tests near 300 K, some in PBEsol, crystals that were too anharmonic for this method or had imaginary modes came out at 0.3 to 4 times the measured value."}, "notes": ["The crystal is taken as perfectly ordered, and any mixing of its elements on one kind of site, as in a solid solution, would usually lower the conductivity, and greatly if their masses differ widely.", "The forces are those of the ferromagnetic state that was calculated, at 0 K. Heat that the spins carry is left out, and so is their scattering of phonons. That scattering would lower the lattice's part, above all where the spins are disordered. In our test at 300 K, MnF₂, MnO and MnTe, and NiO and Fe₂O₃ with a U, came out at 0.7 to 1.4 times their measured conductivities, but Cr₂O₃ at 3.4 times.", "An element's sites are numbered in the order in which the structure lists them.", "Wavevectors q are in the reciprocal axes of the conventional cell.", "The vibrations are calculated without spin–orbit coupling, which can shift them with such heavy atoms.", "The remaining notes are on the crystal's structure and ground state.", "r²SCAN binds monovalent Cu in oxides too weakly against divalent Cu and the metal, by about 0.1 eV for each Cu atom in our test against measurement. So it makes Cu₂O unstable against CuO and Cu, though the real one is stable.", "Without a U, the gap in r²SCAN+rVV10 of a compound with moments on an open d shell can be several times too narrow.", "r²SCAN+rVV10 can choose the wrong magnetic order, or give one to a crystal that really has none."], "caution": "Some of these results are doubtful; see the notes after them.", "structure": {"cell": {"a": 5.609, "b": 12.359, "c": 19.316}, "sites": [["Pb", "4a", 0, 0.0314, 0], ["Pb", "4a", 0, 0.2673, 0.1959], ["Cu", "4a", 0, 0.1172, 0.3484], ["Cu", "8b", 0.2499, 0.367, 0.3489], ["N", "4a", 0, 0.3559, 0.6443], ["N", "4a", 0, 0.4038, 0.0471], ["Se", "4a", 0, 0.0332, 0.7118], ["Se", "4a", 0, 0.2668, 0.4855], ["O", "4a", 0, 0.0347, 0.8762], ["O", "4a", 0, 0.0901, 0.2515], ["O", "4a", 0, 0.1438, 0.4452], ["O", "4a", 0, 0.2691, 0.322], ["O", "4a", 0, 0.2859, 0.6918], ["O", "4a", 0, 0.4669, 0.9964], ["O", "8b", 0.1939, 0.3725, 0.0727], ["O", "8b", 0.1938, 0.3897, 0.6206], ["O", "8b", 0.2373, 0.0928, 0.7517], ["O", "8b", 0.237, 0.3273, 0.4461]], "relaxed_in": "r²SCAN+rVV10", "starting_structure": "a calculated one from the Materials Project"}, "values": {"conductivity_W_per_m_K": null}, "ground_state": {"method": "r²SCAN+rVV10", "program": "dft", "energy_above_hull_meV_per_atom": 21, "magnetic_order": "ferromagnetic", "kind_of_order_is_decided_in_this_method": false}, "notes_on_the_results": {"notes": ["The conductivity isn't settled, since the calculation gives its phonons a mean width of 41.0% of their frequencies, counting none as over 100%, which is too wide for the method, whose limit is 8%. That width may be the method's error, since the crystal has stiff bonds, with phonons up to 1402 cm⁻¹, and where such bonds swing, as in a molecular ion, this method can overstate four-phonon scattering. Without four-phonon scattering, whose calculated rates are unsure once they are so high, the mean width would be 6.5%. The fitted force constants give no imaginary phonon.", "Much of the heat would pass by tunnelling between modes, which this method overestimates in a crystal of weakly bound layers, chains or molecules. The solution itself came to 0.85 W/(m K), as a mean over directions. That and the figures below may be far off, and count as no values. In our tests, crystals that were too anharmonic mostly came out at 0.4 to 0.9 times their measured conductivities, but CuI at 4 times. The force constants were fitted to the forces in 70 randomly displaced supercells, with Born charges found by perturbation theory with PBEsol+U, on the crystal as relaxed in that, with a U of 7 eV on Cu.", "By direction, the solution came to 1.08 W/(m K) along a, 0.82 along b and 0.66 along c. The lowest isn't settled, since much of it is tunnelling between modes, which this method overestimates across weakly bound layers or chains.", "The heat capacity is 2.53 MJ/(m³ K). In displacements as large as classical thermal motion's, the cubic forces are 20% of the harmonic ones. The strongest bonds set that figure, which says little of a loosely held atom. Over all the modes, most of which carry little heat, the phonons' widths are on average 41.0% of their frequencies, and would be 6.5% without four-phonon scattering. Four-phonon collisions make 36% of the scattering of those that carry the heat.", "Half of the heat is carried by phonons below 44 cm⁻¹, and nine tenths below 442, in a spectrum that reaches 1402 and whose widest gap runs from 1075 to 1345. Half is carried by free paths of over 0.83 nm, in modes that hold 1.1% of the heat capacity. Half is carried by phonons that are faster than 1.5 km/s, and half by those that live longer than 0.62 ps. These medians follow whichever modes still carry the heat, so more scattering can raise them.", "By frequency, in steps of 100 cm⁻¹ from zero, the shares of the heat are 58, 5, 21, 5, 5 and 4%, with 2% above 600. By branch, counted from the lowest at each wavevector, the first 6 carry 7, 15, 10, 5, 13 and 3%, and the other 132 together 46%.", "These are the 8 modes with the largest shares of the heat on this mesh of 90 wavevectors, each with its number of equivalent wavevectors, its frequency, speed and lifetime, and their joint share: branch 5 at q = (0, 1/3, 0), ×2, 38 cm⁻¹, 3.9 km/s, 2.5 ps, 7.3%; branch 2 at q = (0, 1/3, 0), ×2, 21 cm⁻¹, 2.2 km/s, 5.4 ps, 5.2%; branch 5 at q = (0, 1/3, 1/3), ×4, 43 cm⁻¹, 3.5 km/s, 1.2 ps, 4.8%; branch 1 at q = (0, 0, 1/3), ×2, 10 cm⁻¹, 1.7 km/s, 13 ps, 3.9%; branch 2 at q = (0, 0, 1/3), ×2, 12 cm⁻¹, 2.1 km/s, 8.3 ps, 3.8%; branch 3 at q = (0, 0, 1/3), ×2, 18 cm⁻¹, 2.5 km/s, 5.3 ps, 3.3%; branch 3 at q = (0, 1/3, 1/3), ×4, 23 cm⁻¹, 1.9 km/s, 2.7 ps, 3.3%; branch 2 at q = (1/5, 0, 1/3), ×4, 23 cm⁻¹, 1.5 km/s, 1.6 ps, 1.6%. The modes nearest Γ also stand for the longer waves that the mesh misses, so their shares, and those of the lowest frequencies, depend on the mesh. The four-phonon rates are sampled at random, so the lifetime and share of a mode that is scattered mostly that way can be far off.", "It would be 17% higher without four-phonon scattering, the same with one isotope of each element, and the same by relaxation times, which treat every collision as resisting the flow. Tunnelling between modes gives 84% of it, or 0.72 W/(m K), which is left out of the shares of the heat above. In grains of 100 nm, whose walls scatter every phonon, it is 0.85 W/(m K), or 100% as much. That includes 0.72 W/(m K) of tunnelling, which was calculated again with the walls' scattering added to the modes' widths. Of the heat in those grains, tunnelling aside, half is carried below 44 cm⁻¹ and nine tenths below 444, and the lowest three branches carry 31%. Tunnelling isn't calculated again for the mean values without four-phonon scattering and with one isotope of each element, but is held at 0.72 W/(m K).", "By the fitted force constants, the lowest optical mode at Γ is 23 cm⁻¹, moving the atoms mostly along a, with 45% of its kinetic energy on Pb (24% on Pb1 and 21% on Pb2), 22% on Cu (15% on Cu2), 17% on O and 15% on Se; and the lowest mode of the waves that double the cell, at q = (0, 0, 1/2), is 15 cm⁻¹, moving the atoms mostly along a, with 43% of its kinetic energy on Pb (22% on Pb1 and 21% on Pb2), 20% on O, 19% on Cu (13% on Cu2) and 15% on Se. Under 40 cm⁻¹ the fit can be off by tens of cm⁻¹, and can hide a weak instability. A mode can be low because its atoms are heavy, so these shares needn't show which atom is held most loosely.", "At 600 K its phonons are strongly damped. Heat then also shifts their frequencies, which is left out, and can change the value by a third or more. The widths and the four-phonon share may be too high, and the conductivity too low, since the crystal has stiff bonds, with phonons up to 1402 cm⁻¹, and where such bonds swing, as in a molecular ion, this method can overstate four-phonon scattering.", "A separate calculation of its harmonic spectrum, by frozen waves, found no imaginary mode at its own wavevectors.", "The remaining notes are on the crystal's structure and ground state.", "The magnetic order is undecided, since the lowest states are too close to rank with confidence."]}, "run_times": {"this_property": ["Drawing of randomly displaced supercells: 7 s on 4 vCPUs (AMD EPYC).", "r²SCAN+rVV10 single point, 74 runs (spin-polarised): from 29 s (138 atoms, 3 k-points) to 8.1 min (138 atoms, 18 k-points) on 16 vCPUs, summing to 2.9 h.", "PBEsol+U single point, 2 runs (46 atoms, 16 k-points, spin-polarised): 83 to 85 s each on 4 vCPUs (Intel Xeon).", "PBEsol+U search for the lowest filling of the orbitals (46 atoms, 9 k-points, spin-polarised, light settings): 12 min on 4 vCPUs (Intel Xeon).", "PBEsol+U relaxation, 2 runs (46 atoms, spin-polarised): 39 s (16 k-points, 8 steps) and 86 s (54 k-points, 2 steps) on 16 vCPUs.", "PBEsol+U single point with band energies, 2 runs (46 atoms, 54 k-points, spin-polarised): 49 s (bands at 16 k-points) and 75 s (bands at 29 k-points) on 16 vCPUs (AMD EPYC).", "PBEsol+U DFPT permittivity and Born charges with their ground state (46 atoms, 30 k-points, further k-points of its own for the field's response, spin-polarised): 2.5 min on 16 vCPUs (AMD EPYC).", "phono3py and FourPhonon, phonon Boltzmann transport with three-phonon scattering and randomly sampled four-phonon processes, after a fit of force constants to given forces (46 atoms, 90 three-phonon q-points): 37 min on 16 vCPUs (AMD EPYC).", "Together these used 59 vCPU-hours."]}}